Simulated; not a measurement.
{"series": "Core levels after adsorption of AcOH on Ru(0001)", "what_changes": "how the surface is ended", "about": "These values are gathered from the members' own records, and the series may have further members that aren't given here. A pair of members is compared in the methods that have both. The methods disagree on it if two put it in opposite orders, each by more than any stated margin, and it's otherwise too close to tell if one is within that margin. Signs are counted likewise. A percentage is null where the mean size is within the margin. Agreement between methods doesn't show that they're right.", "quantities": [{"quantity": "O 1s binding energy from the Fermi level, in eV", "methods_and_checks": ["Plane-wave PAW DFT in VASP 6.6.1, as the difference of total energies with and without a core hole, corrected on a surface for the hole's periodic images. Each functional takes the same structure, which r²SCAN+rVV10 in our DFT code relaxed, mostly from a learned potential's proposal. Each element's binding energies are tied to one measured line, so the functionals' agreement on their size shows little, and it's their changes between members that test them. The runs have a frozen core, and on our test molecules r²SCAN's 2p shifts of Al, Si, P and S were on average 6 to 7% larger than all-electron PySCF's, by up to 0.6 eV, and some metals' were off by as large a share or more. A small shift whose initial- and final-state parts nearly cancel can be off by a larger one. A member with unlike atoms of an element gives the sort that its note names. Unless the quantity names an element, that atom can be of another element from one member to the next, as the one that binds comes first. Outside metals each face has its own zero, its vacuum level, so a change of binding energy between faces includes that of their potentials, and spectra wouldn't show it as it stands. Members can differ in their site and coverage, and their own records have the known errors."], "members": [{"member": "bare Ru(0001)", "note": "1s of O in AcOH, bonded to C, and to Ru of the surface", "r²SCAN": 532.27, "RPBE": 532.15, "PBEsol": 532.24}, {"member": "Ru(0001), with a quarter layer of O in hcp hollows (2×2)", "note": "1s of O in AcOH, bonded to C, and to Ru of the surface", "r²SCAN": 532.13, "RPBE": 532.03, "PBEsol": 532.14}], "agreement": {"margin": 0.1, "all methods": {"on_each_member's_sign": {"agree": 2, "disagree": 0}, "on_each_pair's_order": {"agree": 0, "disagree": 0, "too_close_to_tell": 1}}, "RPBE against r²SCAN": {"on_each_member's_sign": {"agree": 2, "disagree": 0}, "on_each_pair's_order": {"agree": 1, "disagree": 0}, "mean_difference": -0.11, "mean_absolute_difference_as_percent_of_the_mean_size": 0.0, "mean_absolute_difference_in_changes_between_members_as_percent_of_their_mean_size": 14.3}, "PBEsol against r²SCAN": {"on_each_member's_sign": {"agree": 2, "disagree": 0}, "on_each_pair's_order": {"agree": 0, "disagree": 0, "too_close_to_tell": 1}, "mean_difference": -0.01, "mean_absolute_difference_as_percent_of_the_mean_size": 0.0, "mean_absolute_difference_in_changes_between_members_as_percent_of_their_mean_size": 28.6}}}, {"quantity": "shift from free AcOH's O bonded to C, in eV", "methods_and_checks": ["Plane-wave PAW DFT in VASP 6.6.1, as the difference of total energies with and without a core hole, corrected on a surface for the hole's periodic images. Each functional takes the same structure, which r²SCAN+rVV10 in our DFT code relaxed, mostly from a learned potential's proposal. Each element's binding energies are tied to one measured line, so the functionals' agreement on their size shows little, and it's their changes between members that test them. The runs have a frozen core, and on our test molecules r²SCAN's 2p shifts of Al, Si, P and S were on average 6 to 7% larger than all-electron PySCF's, by up to 0.6 eV, and some metals' were off by as large a share or more. A small shift whose initial- and final-state parts nearly cancel can be off by a larger one. A member with unlike atoms of an element gives the sort that its note names. Unless the quantity names an element, that atom can be of another element from one member to the next, as the one that binds comes first. Outside metals each face has its own zero, its vacuum level, so a change of binding energy between faces includes that of their potentials, and spectra wouldn't show it as it stands. Members can differ in their site and coverage, and their own records have the known errors."], "members": [{"member": "bare Ru(0001)", "note": "1s of O in AcOH, bonded to C, and to Ru of the surface; counted from free AcOH's O bonded to C", "r²SCAN": -0.87, "RPBE": -1.07, "PBEsol": -0.84}, {"member": "Ru(0001), with a quarter layer of O in hcp hollows (2×2)", "note": "1s of O in AcOH, bonded to C, and to Ru of the surface; counted from free AcOH's O bonded to C", "r²SCAN": -0.85, "RPBE": -1.05, "PBEsol": -0.82}], "agreement": {"margin": 0.1, "all methods": {"on_each_member's_sign": {"agree": 2, "disagree": 0}, "on_each_pair's_order": {"agree": 0, "disagree": 0, "too_close_to_tell": 1}}, "RPBE against r²SCAN": {"on_each_member's_sign": {"agree": 2, "disagree": 0}, "on_each_pair's_order": {"agree": 0, "disagree": 0, "too_close_to_tell": 1}, "mean_difference": -0.2, "mean_absolute_difference_as_percent_of_the_mean_size": 23.3, "mean_absolute_difference_in_changes_between_members_as_percent_of_their_mean_size": null}, "PBEsol against r²SCAN": {"on_each_member's_sign": {"agree": 2, "disagree": 0}, "on_each_pair's_order": {"agree": 0, "disagree": 0, "too_close_to_tell": 1}, "mean_difference": 0.03, "mean_absolute_difference_as_percent_of_the_mean_size": 3.5, "mean_absolute_difference_in_changes_between_members_as_percent_of_their_mean_size": null}}}, {"quantity": "C 1s binding energy from the Fermi level, in eV", "methods_and_checks": ["Plane-wave PAW DFT in VASP 6.6.1, as the difference of total energies with and without a core hole, corrected on a surface for the hole's periodic images. Each functional takes the same structure, which r²SCAN+rVV10 in our DFT code relaxed, mostly from a learned potential's proposal. Each element's binding energies are tied to one measured line, so the functionals' agreement on their size shows little, and it's their changes between members that test them. The runs have a frozen core, and on our test molecules r²SCAN's 2p shifts of Al, Si, P and S were on average 6 to 7% larger than all-electron PySCF's, by up to 0.6 eV, and some metals' were off by as large a share or more. A small shift whose initial- and final-state parts nearly cancel can be off by a larger one. A member with unlike atoms of an element gives the sort that its note names. Unless the quantity names an element, that atom can be of another element from one member to the next, as the one that binds comes first. Outside metals each face has its own zero, its vacuum level, so a change of binding energy between faces includes that of their potentials, and spectra wouldn't show it as it stands. Members can differ in their site and coverage, and their own records have the known errors."], "members": [{"member": "bare Ru(0001)", "note": "1s of C in AcOH, bonded to 2 O and C", "r²SCAN": 287.62, "RPBE": 287.38, "PBEsol": 287.51}, {"member": "Ru(0001), with a quarter layer of O in hcp hollows (2×2)", "note": "1s of C in AcOH, bonded to 2 O and C", "r²SCAN": 287.69, "RPBE": 287.45, "PBEsol": 287.58}], "agreement": {"margin": 0.1, "all methods": {"on_each_member's_sign": {"agree": 2, "disagree": 0}, "on_each_pair's_order": {"agree": 0, "disagree": 0, "too_close_to_tell": 1}}, "RPBE against r²SCAN": {"on_each_member's_sign": {"agree": 2, "disagree": 0}, "on_each_pair's_order": {"agree": 0, "disagree": 0, "too_close_to_tell": 1}, "mean_difference": -0.24, "mean_absolute_difference_as_percent_of_the_mean_size": 0.1, "mean_absolute_difference_in_changes_between_members_as_percent_of_their_mean_size": null}, "PBEsol against r²SCAN": {"on_each_member's_sign": {"agree": 2, "disagree": 0}, "on_each_pair's_order": {"agree": 0, "disagree": 0, "too_close_to_tell": 1}, "mean_difference": -0.11, "mean_absolute_difference_as_percent_of_the_mean_size": 0.0, "mean_absolute_difference_in_changes_between_members_as_percent_of_their_mean_size": null}}}, {"quantity": "shift from free AcOH's C bonded to 2 O and C, in eV", "methods_and_checks": ["Plane-wave PAW DFT in VASP 6.6.1, as the difference of total energies with and without a core hole, corrected on a surface for the hole's periodic images. Each functional takes the same structure, which r²SCAN+rVV10 in our DFT code relaxed, mostly from a learned potential's proposal. Each element's binding energies are tied to one measured line, so the functionals' agreement on their size shows little, and it's their changes between members that test them. The runs have a frozen core, and on our test molecules r²SCAN's 2p shifts of Al, Si, P and S were on average 6 to 7% larger than all-electron PySCF's, by up to 0.6 eV, and some metals' were off by as large a share or more. A small shift whose initial- and final-state parts nearly cancel can be off by a larger one. A member with unlike atoms of an element gives the sort that its note names. Unless the quantity names an element, that atom can be of another element from one member to the next, as the one that binds comes first. Outside metals each face has its own zero, its vacuum level, so a change of binding energy between faces includes that of their potentials, and spectra wouldn't show it as it stands. Members can differ in their site and coverage, and their own records have the known errors."], "members": [{"member": "bare Ru(0001)", "note": "1s of C in AcOH, bonded to 2 O and C; counted from free AcOH's C bonded to 2 O and C", "r²SCAN": -2.59, "RPBE": -2.72, "PBEsol": -2.49}, {"member": "Ru(0001), with a quarter layer of O in hcp hollows (2×2)", "note": "1s of C in AcOH, bonded to 2 O and C; counted from free AcOH's C bonded to 2 O and C", "r²SCAN": -2.36, "RPBE": -2.5, "PBEsol": -2.29}], "agreement": {"margin": 0.1, "all methods": {"on_each_member's_sign": {"agree": 2, "disagree": 0}, "on_each_pair's_order": {"agree": 1, "disagree": 0}}, "RPBE against r²SCAN": {"on_each_member's_sign": {"agree": 2, "disagree": 0}, "on_each_pair's_order": {"agree": 1, "disagree": 0}, "mean_difference": -0.135, "mean_absolute_difference_as_percent_of_the_mean_size": 5.5, "mean_absolute_difference_in_changes_between_members_as_percent_of_their_mean_size": 4.3}, "PBEsol against r²SCAN": {"on_each_member's_sign": {"agree": 2, "disagree": 0}, "on_each_pair's_order": {"agree": 1, "disagree": 0}, "mean_difference": 0.085, "mean_absolute_difference_as_percent_of_the_mean_size": 3.4, "mean_absolute_difference_in_changes_between_members_as_percent_of_their_mean_size": 13.0}}}, {"quantity": "shift from free AcOH's O bonded to H and C, in eV", "methods_and_checks": ["Plane-wave PAW DFT in VASP 6.6.1, as the difference of total energies with and without a core hole, corrected on a surface for the hole's periodic images. Each functional takes the same structure, which r²SCAN+rVV10 in our DFT code relaxed, mostly from a learned potential's proposal. Each element's binding energies are tied to one measured line, so the functionals' agreement on their size shows little, and it's their changes between members that test them. The runs have a frozen core, and on our test molecules r²SCAN's 2p shifts of Al, Si, P and S were on average 6 to 7% larger than all-electron PySCF's, by up to 0.6 eV, and some metals' were off by as large a share or more. A small shift whose initial- and final-state parts nearly cancel can be off by a larger one. A member with unlike atoms of an element gives the sort that its note names. Unless the quantity names an element, that atom can be of another element from one member to the next, as the one that binds comes first. Outside metals each face has its own zero, its vacuum level, so a change of binding energy between faces includes that of their potentials, and spectra wouldn't show it as it stands. Members can differ in their site and coverage, and their own records have the known errors."], "members": [{"member": "bare Ru(0001)", "note": "1s of O in AcOH, bonded to H and C; counted from free AcOH's O bonded to H and C", "r²SCAN": -1.91, "RPBE": -2.06, "PBEsol": -1.9}, {"member": "Ru(0001), with a quarter layer of O in hcp hollows (2×2)", "note": "1s of O in AcOH, bonded to H and C; counted from free AcOH's O bonded to H and C", "r²SCAN": -1.64, "RPBE": -1.78, "PBEsol": -1.64}], "agreement": {"margin": 0.1, "all methods": {"on_each_member's_sign": {"agree": 2, "disagree": 0}, "on_each_pair's_order": {"agree": 1, "disagree": 0}}, "RPBE against r²SCAN": {"on_each_member's_sign": {"agree": 2, "disagree": 0}, "on_each_pair's_order": {"agree": 1, "disagree": 0}, "mean_difference": -0.145, "mean_absolute_difference_as_percent_of_the_mean_size": 8.2, "mean_absolute_difference_in_changes_between_members_as_percent_of_their_mean_size": 3.7}, "PBEsol against r²SCAN": {"on_each_member's_sign": {"agree": 2, "disagree": 0}, "on_each_pair's_order": {"agree": 1, "disagree": 0}, "mean_difference": 0.005, "mean_absolute_difference_as_percent_of_the_mean_size": 0.3, "mean_absolute_difference_in_changes_between_members_as_percent_of_their_mean_size": 3.7}}}, {"quantity": "shift from free AcOH's C bonded to 3 H and C, in eV", "methods_and_checks": ["Plane-wave PAW DFT in VASP 6.6.1, as the difference of total energies with and without a core hole, corrected on a surface for the hole's periodic images. Each functional takes the same structure, which r²SCAN+rVV10 in our DFT code relaxed, mostly from a learned potential's proposal. Each element's binding energies are tied to one measured line, so the functionals' agreement on their size shows little, and it's their changes between members that test them. The runs have a frozen core, and on our test molecules r²SCAN's 2p shifts of Al, Si, P and S were on average 6 to 7% larger than all-electron PySCF's, by up to 0.6 eV, and some metals' were off by as large a share or more. A small shift whose initial- and final-state parts nearly cancel can be off by a larger one. A member with unlike atoms of an element gives the sort that its note names. Unless the quantity names an element, that atom can be of another element from one member to the next, as the one that binds comes first. Outside metals each face has its own zero, its vacuum level, so a change of binding energy between faces includes that of their potentials, and spectra wouldn't show it as it stands. Members can differ in their site and coverage, and their own records have the known errors."], "members": [{"member": "bare Ru(0001)", "note": "1s of C in AcOH, bonded to 3 H and C; counted from free AcOH's C bonded to 3 H and C; its own record has a doubt. With a hole in every cell the work function is under 2 eV, so the species probably draws too many electrons.", "r²SCAN": -0.61, "RPBE": -0.72, "PBEsol": -0.64}, {"member": "Ru(0001), with a quarter layer of O in hcp hollows (2×2)", "note": "1s of C in AcOH, bonded to 3 H and C; counted from free AcOH's C bonded to 3 H and C; its own record has a doubt. With a hole in every cell the work function is under 2 eV, so the species probably draws too many electrons.", "r²SCAN": -0.67, "RPBE": -0.7, "PBEsol": -0.66}], "agreement": {"margin": 0.1, "all methods": {"on_each_member's_sign": {"agree": 2, "disagree": 0}, "on_each_pair's_order": {"agree": 0, "disagree": 0, "too_close_to_tell": 1}}, "RPBE against r²SCAN": {"on_each_member's_sign": {"agree": 2, "disagree": 0}, "on_each_pair's_order": {"agree": 0, "disagree": 0, "too_close_to_tell": 1}, "mean_difference": -0.07, "mean_absolute_difference_as_percent_of_the_mean_size": 10.9, "mean_absolute_difference_in_changes_between_members_as_percent_of_their_mean_size": null}, "PBEsol against r²SCAN": {"on_each_member's_sign": {"agree": 2, "disagree": 0}, "on_each_pair's_order": {"agree": 0, "disagree": 0, "too_close_to_tell": 1}, "mean_difference": -0.01, "mean_absolute_difference_as_percent_of_the_mean_size": 3.1, "mean_absolute_difference_in_changes_between_members_as_percent_of_their_mean_size": null}}}, {"quantity": "shift from the substrate's own line, of a surface atom that the species has changed, in eV", "methods_and_checks": ["Plane-wave PAW DFT in VASP 6.6.1, as the difference of total energies with and without a core hole, corrected on a surface for the hole's periodic images. Each functional takes the same structure, which r²SCAN+rVV10 in our DFT code relaxed, mostly from a learned potential's proposal. Each element's binding energies are tied to one measured line, so the functionals' agreement on their size shows little, and it's their changes between members that test them. The runs have a frozen core, and on our test molecules r²SCAN's 2p shifts of Al, Si, P and S were on average 6 to 7% larger than all-electron PySCF's, by up to 0.6 eV, and some metals' were off by as large a share or more. A small shift whose initial- and final-state parts nearly cancel can be off by a larger one. A member with unlike atoms of an element gives the sort that its note names. Unless the quantity names an element, that atom can be of another element from one member to the next, as the one that binds comes first. Outside metals each face has its own zero, its vacuum level, so a change of binding energy between faces includes that of their potentials, and spectra wouldn't show it as it stands. Members can differ in their site and coverage, and their own records have the known errors."], "members": [{"member": "bare Ru(0001)", "note": "3d5/2 of surface Ru bonded to 9 Ru, and to O of the species", "r²SCAN": -0.13, "RPBE": -0.13, "PBEsol": -0.1}, {"member": "Ru(0001), with a quarter layer of O in hcp hollows (2×2)", "note": "3d5/2 of surface Ru bonded to 9 Ru, and to O of the species", "r²SCAN": -0.25, "RPBE": -0.23, "PBEsol": -0.2}], "agreement": {"margin": 0.1, "all methods": {"on_each_member's_sign": {"agree": 1, "disagree": 0, "too_close_to_tell": 1}, "on_each_pair's_order": {"agree": 0, "disagree": 0, "too_close_to_tell": 1}}, "RPBE against r²SCAN": {"on_each_member's_sign": {"agree": 2, "disagree": 0}, "on_each_pair's_order": {"agree": 0, "disagree": 0, "too_close_to_tell": 1}, "mean_difference": 0.01, "mean_absolute_difference_as_percent_of_the_mean_size": 5.3, "mean_absolute_difference_in_changes_between_members_as_percent_of_their_mean_size": 16.7}, "PBEsol against r²SCAN": {"on_each_member's_sign": {"agree": 1, "disagree": 0, "too_close_to_tell": 1}, "on_each_pair's_order": {"agree": 0, "disagree": 0, "too_close_to_tell": 1}, "mean_difference": 0.04, "mean_absolute_difference_as_percent_of_the_mean_size": 21.1, "mean_absolute_difference_in_changes_between_members_as_percent_of_their_mean_size": 16.7}}}]}